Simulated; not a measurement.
{"formula": "Ti2Sn", "space_group": "P6_3/mmc", "property": "Seebeck coefficient against doping and temperature", "of": {"carriers": "electrons"}, "method": {"name": "Boltzmann equation at a constant relaxation time, on r²SCAN's bands with spin–orbit coupling", "program": "The DFT code and BoltzTraP2 26.3.1", "known_error": "In our tests on six undoped semimetals at 300 K, it had the wrong sign in four, and missed the measured coefficients by 9 to 177 μV/K. In our tests on 18 doped crystals with gaps under 1 eV in r²SCAN, it missed 76 measured coefficients by 24 μV/K in the median, and nine in ten by under 100."}, "notes": ["BoltzTraP2 interpolated the bands from 564 k-points that symmetry leaves distinct, and misses further points near the edges by about 2 meV.", "Each mass is that of one parabolic band with as many electrons and the same conductivity or Seebeck coefficient. Those are of the electrons alone, and count the undoped crystal's own among them.", "The values without an axis are for grains of all orientations side by side.", "While one sign of carrier conducts, the coefficient depends on how the relaxation time changes with energy, and not on its length. The second set of values has scattering in proportion to the density of states, which in doped crystals missed measurements by more, nearly always falling short, and sometimes had the wrong sign. Among undoped semimetals it had the measured sign in CoSi, NbP, NbAs and TaAs, but on r²SCAN's bands not in Fe₂VAl.", "Doping only moves the Fermi level in the static crystal's bands, which is crude at 10²¹ per cm³. Phonon drag and polarons are left out, and whether the crystal can be so doped or so heated isn't calculated.", "The remaining notes are on the crystal's structure and ground state.", "A real form can lie above another if it is made at high pressure or temperature. DFT can also misrank two forms, as r²SCAN puts rutile above anatase, and hcp Co above bcc."], "caution": "Some of these results are doubtful; see the notes after them.", "values": {"net_doping_per_cm3": [1e+18, 1e+19, 1e+20, 1e+21], "seebeck_coefficient_microvolt_per_K": {"300 K": [16, 15, 2, -55], "600 K": [8, 7, 2, -45], "900 K": [8, 8, 5, -20]}, "seebeck_coefficient_with_scattering_by_density_of_states_microvolt_per_K": {"300 K": [-9, -9, -9, 2], "600 K": [-4, -4, -4, 5], "900 K": [2, 2, 3, 7]}, "seebeck_coefficient_by_axis_microvolt_per_K": {"a": {"300 K": [15, 14, 1, -62], "600 K": [0, -1, -7, -60], "900 K": [-6, -7, -10, -40]}, "c": {"300 K": [16, 15, 3, -51], "600 K": [13, 12, 7, -35], "900 K": [17, 17, 15, -7]}}, "conductivity_over_relaxation_time_1e18_per_ohm_m_s": {"300 K": [42, 42, 41, 64], "600 K": [62, 62, 62, 68], "900 K": [82, 82, 82, 83]}, "conductivity_over_relaxation_time_by_axis_1e18_per_ohm_m_s": {"a": {"300 K": [23, 23, 23, 36], "600 K": [35, 35, 35, 40], "900 K": [49, 49, 49, 51]}, "c": {"300 K": [80, 79, 78, 120], "600 K": [120, 120, 120, 120], "900 K": [150, 150, 150, 150]}}, "undoped_seebeck_coefficient_microvolt_per_K": {"300 K": 16, "600 K": 8, "900 K": 8}, "undoped_seebeck_coefficient_with_scattering_by_density_of_states_microvolt_per_K": {"300 K": -9, "600 K": -4, "900 K": 2}, "undoped_seebeck_coefficient_by_axis_microvolt_per_K": {"a": {"300 K": 16, "600 K": 0, "900 K": -6}, "c": {"300 K": 17, "600 K": 13, "900 K": 17}}, "undoped_conductivity_over_relaxation_time_1e18_per_ohm_m_s": {"300 K": 42, "600 K": 62, "900 K": 82}, "undoped_conductivity_over_relaxation_time_by_axis_1e18_per_ohm_m_s": {"a": {"300 K": 23, "600 K": 35, "900 K": 49}, "c": {"300 K": 80, "600 K": 120, "900 K": 150}}, "undoped_carriers_of_each_sign_per_cm3": {"300 K": 2.2e+20, "600 K": 5.9e+20, "900 K": 1.2e+21}, "fermi_level_above_the_conduction_band_bottom_eV": {"300 K": [0.04, 0.04, 0.05, 0.12], "600 K": [0.04, 0.05, 0.05, 0.1], "900 K": [0.04, 0.04, 0.05, 0.08]}, "conductivity_mass_in_electron_masses": {"300 K": [0.32, 0.32, 0.33, 0.46], "600 K": [0.55, 0.55, 0.56, 0.66], "900 K": [0.88, 0.88, 0.88, 0.96]}, "seebeck_mass_in_electron_masses": {"300 K": [2.1, 2.1, 2.1, 2.3], "600 K": [2.6, 2.6, 2.6, 2.8], "900 K": [3.0, 3.0, 3.0, 3.1]}, "highest_power_factor_over_relaxation_time_1e10_W_per_m_K2_s": {"300 K": 19, "600 K": 14, "900 K": 3.5}, "doping_at_that_power_factor_per_cm3": {"300 K": 1e+21, "600 K": 1e+21, "900 K": 1e+21}, "seebeck_coefficient_at_that_power_factor_microvolt_per_K": {"300 K": -55, "600 K": -45, "900 K": -20}, "overlap_of_these_bands_eV": 0.07}, "structure": {"cell": {"a": 4.734, "c": 5.626}, "sites": [["Ti", "2a", 0, 0, 0], ["Ti", "2c", "1/3", "2/3", 0.25], ["Sn", "2d", "1/3", "2/3", 0.75]], "relaxed_in": "r²SCAN", "starting_structure": "a measured one from the Crystallography Open Database"}, "ground_state": {"method": "r²SCAN", "program": "dft", "energy_above_hull_meV_per_atom": 14, "magnetic_order": "none"}, "notes_on_the_results": {"notes": ["The undoped crystal's own electrons and holes change the coefficient by 10 μV/K or more up to 10²¹ per cm³ at 300 K, up to 10²¹ at 600 K and up to 10²¹ at 900 K, and the second set's often at heavier doping and lower temperature too. Those values, of which some even have their sign reversed, hang on the overlap, and on giving electrons and holes the same relaxation time. HSE06 gives these bands no gap.", "The bands have an overlap of 0.07 eV, against an overlap of 0.07 eV without spin–orbit coupling. A narrow gap or an overlap can change much with the method, and these results with it.", "Within 0.3 eV of their bottom, the conduction bands have minima at a point near k = (0.45, 0.1, 0.25) (6 valleys), at H (2 valleys, 0.20 eV higher), at a point near k = (0, 0, 0.32) (2 valleys, 0.22 eV higher) and at H (2 valleys, 0.22 eV higher). Here k is in the reciprocal axes of the conventional cell. Valleys with a barrier of under 15 meV between them count as one.", "If the real crystal has a gap, even HSE06 may leave it too narrow or closed, since the structure was relaxed without one, which can move the bonds that set it.", "The undoped values hang on the overlap, and the coefficient above all on the assumption that electrons and holes have the same relaxation time. At 300 and 600 K the two sets disagree even in its sign, so the bands alone don't settle it.", "The highest power factor is sought among the dopings of 10¹⁷ to 10²¹ per cm³ that give the coefficient the carriers' own sign, and leave the Fermi level within 0.5 eV of the overlap. At 300, 600 and 900 K it is still rising at one of those limits. At 300, 600 and 900 K its coefficient is under 100 μV/K in size, so the carriers' own conduction of heat would leave a poor thermoelectric.", "The remaining notes are on the crystal's structure and ground state.", "The crystal lies 14 meV per atom above another structure of this formula, one from Alexandria in space group Pnma."]}, "run_times": {"this_property": ["r²SCAN+SOC single point with band energies, 4 runs (6 atoms, 648 k-points): from 14 s (bands at 40 k-points) to 39 s (bands at 207 k-points) on 16 vCPUs (AMD EPYC), summing to 2.0 min.", "BoltzTraP2, band interpolation and Boltzmann transport (6 atoms, 10 bands, 564 irreducible k-points): 37 s on 4 vCPUs (AMD EPYC).", "BoltzTraP2, band interpolation and search for valleys (6 atoms, 10 bands, 564 irreducible k-points): 29 s on 4 vCPUs (AMD EPYC).", "Together these used 36 vCPU-minutes."]}}